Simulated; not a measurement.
{"series": "Cd in conducting nitrides, on a metal's site", "what_changes": "the host", "about": "These values are gathered from the members' own records, and the series may have further members that aren't given here. A pair of members is compared in the methods that have both. The methods disagree on it if two put it in opposite orders, each by more than any stated margin, and it's otherwise too close to tell if one is within that margin. Signs are counted likewise. A percentage is null where the mean size is within the margin. Agreement between methods doesn't show that they're right.", "quantities": [{"quantity": "the solution energy from the guest's element, with the replaced atom going to its own pure element, in eV", "methods_and_checks": ["Calculated in the DFT code at 0 K, at r²SCAN's structures, which began from a learned potential's search. The other methods are single points. These solution energies haven't been checked against measurements."], "members": [{"member": "TiN (Ti site)", "r²SCAN": 6.07, "PBEsol": 6.38, "RPBE": 5.97, "optB86b-vdW": 6.26}, {"member": "Ti₂AlN (Al site)", "r²SCAN": 1.01, "PBEsol": 0.84, "RPBE": 0.99, "optB86b-vdW": 0.91}, {"member": "Ti₂AlN (Ti site)", "r²SCAN": 3.6, "PBEsol": 3.61, "RPBE": 3.44, "optB86b-vdW": 3.54}, {"member": "Ti₂N (Ti site)", "r²SCAN": 4.18, "PBEsol": 4.16, "RPBE": 4.02, "optB86b-vdW": 4.11}, {"member": "ordered TiAlN₂ (Al site)", "r²SCAN": 4.69, "PBEsol": 4.81, "RPBE": 4.58, "optB86b-vdW": 4.79}, {"member": "ordered TiAlN₂ (Ti site)", "r²SCAN": 5.66, "PBEsol": 5.86, "RPBE": 5.51, "optB86b-vdW": 5.78}, {"member": "ordered Ti₂CN (Ti site)", "r²SCAN": 6.63, "PBEsol": 6.85, "RPBE": 6.51, "optB86b-vdW": 6.73}, {"member": "V₂N (V site)", "r²SCAN": 4.38, "PBEsol": 4.38, "RPBE": 4.25, "optB86b-vdW": 4.31}, {"member": "hexagonal VN (V site)", "r²SCAN": 7.1, "PBEsol": 7.04, "RPBE": 6.79, "optB86b-vdW": 6.96}, {"member": "ZrN (Zr site)", "r²SCAN": 4.58, "PBEsol": 5.01, "RPBE": 4.64, "optB86b-vdW": 4.89}, {"member": "Nb₂N (Nb site)", "r²SCAN": 3.08, "PBEsol": 3.18, "RPBE": 3.1, "optB86b-vdW": 3.13}, {"member": "Nb₄N₃ (Nb site)", "r²SCAN": 3.25, "PBEsol": 3.57, "RPBE": 3.32, "optB86b-vdW": 3.42}, {"member": "hexagonal NbN (Nb site)", "r²SCAN": 5.28, "PBEsol": 5.17, "RPBE": 5.07, "optB86b-vdW": 5.17}, {"member": "orthorhombic MoN (Mo site)", "note": "Its own record lists a doubt.", "r²SCAN": 3.22, "PBEsol": 3.39, "RPBE": 3.23, "optB86b-vdW": 3.33}, {"member": "tetragonal Mo₂N (Mo site)", "note": "Its own record lists a doubt.", "r²SCAN": 1.31, "PBEsol": 1.63, "RPBE": 1.45, "optB86b-vdW": 1.52}, {"member": "HfN (Hf site)", "r²SCAN": 4.3, "PBEsol": 4.75, "RPBE": 4.29, "optB86b-vdW": 4.6}, {"member": "Ta₂N (Ta site)", "r²SCAN": 3.3, "PBEsol": 3.34, "RPBE": 3.26, "optB86b-vdW": 3.29}, {"member": "Ta₄N₅ (Ta site)", "r²SCAN": 4.47, "PBEsol": 5.19, "RPBE": 4.66, "optB86b-vdW": 4.97}, {"member": "Ta₅N₆ (Ta site)", "note": "Its own record lists a doubt.", "r²SCAN": 3.07, "PBEsol": 3.6, "RPBE": 3.25, "optB86b-vdW": 3.47}, {"member": "ordered Ta₄N₃ (Ta site)", "note": "Its own record lists a doubt.", "r²SCAN": 2.91, "PBEsol": 3.29, "RPBE": 2.97, "optB86b-vdW": 3.11}, {"member": "ordered TiTaN₂ (Ta site)", "r²SCAN": 3.5, "PBEsol": 4.21, "RPBE": 3.72, "optB86b-vdW": 4.01}, {"member": "ordered TiTaN₂ (Ti site)", "r²SCAN": 5.12, "PBEsol": 5.7, "RPBE": 5.22, "optB86b-vdW": 5.54}, {"member": "ε-TaN (Ta site)", "note": "Its own record lists a doubt.", "r²SCAN": 4.33, "PBEsol": 4.17, "RPBE": 4.11, "optB86b-vdW": 4.17}, {"member": "θ-TaN (Ta site)", "r²SCAN": 5.56, "PBEsol": 5.37, "RPBE": 5.23, "optB86b-vdW": 5.36}, {"member": "NbO-type WN (W site)", "r²SCAN": 4.25, "PBEsol": 4.35, "RPBE": 4.24, "optB86b-vdW": 4.27}, {"member": "tetragonal W₂N (W site)", "note": "Its own record lists a doubt.", "r²SCAN": 1.45, "PBEsol": 1.56, "RPBE": 1.47, "optB86b-vdW": 1.51}], "agreement": {"margin": 0.05, "all methods": {"on_each_member's_sign": {"agree": 26, "disagree": 0}, "on_each_pair's_order": {"agree": 297, "disagree": 12, "too_close_to_tell": 16}}, "PBEsol against r²SCAN": {"on_each_member's_sign": {"agree": 26, "disagree": 0}, "on_each_pair's_order": {"agree": 297, "disagree": 12, "too_close_to_tell": 16}, "mean_difference": 0.197, "mean_absolute_difference_as_percent_of_the_mean_size": 6.1, "mean_absolute_difference_in_changes_between_members_as_percent_of_their_mean_size": 17.7}, "RPBE against r²SCAN": {"on_each_member's_sign": {"agree": 26, "disagree": 0}, "on_each_pair's_order": {"agree": 306, "disagree": 5, "too_close_to_tell": 14}, "mean_difference": -0.0388, "mean_absolute_difference_as_percent_of_the_mean_size": 3.0, "mean_absolute_difference_in_changes_between_members_as_percent_of_their_mean_size": 9.9}, "optB86b-vdW against r²SCAN": {"on_each_member's_sign": {"agree": 26, "disagree": 0}, "on_each_pair's_order": {"agree": 304, "disagree": 10, "too_close_to_tell": 11}, "mean_difference": 0.11, "mean_absolute_difference_as_percent_of_the_mean_size": 4.4, "mean_absolute_difference_in_changes_between_members_as_percent_of_their_mean_size": 13.6}}}, {"quantity": "the migration barrier of the guest and a vacancy as a pair, along the easiest direction, in eV"}, {"quantity": "the activation energy at a fixed concentration of vacancies, in eV"}, {"quantity": "the binding energy of the lowest pair of the guest and a vacancy, positive where they attract, in eV"}]}